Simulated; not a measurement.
{"title": "La dissolved in Cu", "series": ["Guests in Cu, on the host's site", "La in elemental metals, on the host's site"], "method": "Plane-wave PAW DFT in our DFT code, in a neutral periodic cell of the ideal crystal, of fixed size, at 0 K, with no zero-point energy or spin–orbit coupling. The learned potential PET-MAD-S 1.6 proposed starting structures, and gives none of the values. r²SCAN relaxed them with quicker settings: a 2×2×2 k-mesh, a smearing of 0.2 eV, coarser grids, larger cores for a host's late metals, and plane waves that fade out around 390 eV. r²SCAN's energies are single points at those structures, on a 6×6×6 mesh (interpolated from a coarser one) with that cutoff at 450 eV and a search for lower electronic and magnetic states, and are extrapolated from a smearing of 0.1 eV to none. PBEsol, RPBE and optB86b-vdW gave single points on the coarse mesh, with spin only where r²SCAN has moments and with those structures stretched to each one's own lattice, and take r²SCAN's correction for the mesh.", "definitions": "A solution energy is that of putting one guest atom in the crystal, and is positive where that costs energy. The guest comes from double hexagonal close-packed La. A removed host atom joins the host. A relaxation volume is by how much the defect would swell a free crystal, from the cell's pressure. The strain energy is roughly what that swelling would take off the solution energy, and hasn't been taken off. A route's highest saddle includes the making of any vacancy, and so is its activation energy in equilibrium, along its easiest direction. Routes and sites that aren't listed aren't compared, and may be lower.", "known_errors": "These solution energies haven't been checked against measurements. In metals, solutes' activation energies by vacancies were on average 6% off the measured ones, and their differences 74%. That misses our mark for the differences. In tests, a final mesh 1.6 times as dense moved 9 solution energies by 0.03 eV on average (0.9% of their size, and 0.06 eV at most). Cells of twice the size moved 15 solution energies by 0.05 eV on average (1.4% of their size, and 0.19 eV at most). VASP in our DFT code's place moved 9 solution energies by 0.01 eV on average (0.3% of their size, and 0.03 eV at most).", "doubts": ["Some of these results are doubtful; see the notes after them."], "host": {"name": "Cu", "structure": "face-centred cubic", "space_group": "Fm-3m (225)", "r²SCAN lattice constants, Å": [3.576, 3.576, 3.576], "r²SCAN bulk modulus, GPa": 162, "supercell": "108 sites, at least 10.73 Å from their images"}, "sites": {"on the Cu site": {"solution energy, eV": {"r²SCAN": 2.13, "PBEsol": 2.05, "RPBE": 1.66, "optB86b-vdW": 1.77}, "agreement": "r²SCAN, PBEsol, RPBE and optB86b-vdW put it from 1.66 to 2.13 eV, a spread of 22% of r²SCAN's value.", "in r²SCAN": {"guest's nearest atoms' distances, Å": {"Cu": [2.73, 2.73, 2.73, 2.73, 2.73, 2.73, 2.73, 2.73, 2.73, 2.73, 2.73, 2.73]}, "guest's Bader charge, e": 1.12, "guest's Bader volume, Å³": 17.4, "guest's moment, μB": 0.0, "relaxation volume, Å³": 22.9, "those distances in the perfect crystal, Å": {"Cu": [2.53, 2.53, 2.53, 2.53, 2.53, 2.53, 2.53, 2.53, 2.53, 2.53, 2.53, 2.53]}, "guest's distance from the site, Å": 0.0, "largest move of a host atom, Å": 0.2, "strain energy of the fixed cell, eV": 0.21, "atoms around the guest (x y z from it, Å)": "Cu -1.93 -1.93 0.00; Cu 0.00 -1.93 1.93; Cu -1.93 0.00 1.93; Cu -1.93 0.00 -1.93; Cu 1.93 -1.93 0.00; Cu 1.93 0.00 1.93; Cu 0.00 -1.93 -1.93; Cu -1.93 1.93 0.00; Cu 1.93 0.00 -1.93; Cu 1.93 1.93 0.00; Cu 0.00 1.93 1.93; Cu 0.00 1.93 -1.93"}}}, "compared": {"each route's highest saddle over the guest on its lowest site, or in a pair with a vacancy where that lies lower, eV": {"by vacancies": {"r²SCAN": 1.33, "PBEsol": 1.3, "RPBE": 1.08, "optB86b-vdW": 1.2}}, "such a pair's depth under the lowest site, with its vacancy paid for and with no clusters, eV": {"on Cu sites": {"r²SCAN": 0.22, "PBEsol": 0.08, "RPBE": 0.15, "optB86b-vdW": 0.11}}}, "notes_on_the_results": {"doubts": ["The route by vacancies has doubts, which its own record lists."]}, "run_times": ["r²SCAN relaxation of the perfect supercell, in our DFT code (108 atoms): 44 s on 16 vCPUs (AMD EPYC).", "r²SCAN single points at the full cutoff, on the fine mesh with a search for lower electronic states, and on the coarse mesh, in our DFT code (108 atoms): 1,082 s on 16 vCPUs (AMD EPYC).", "single points in PBEsol, RPBE, optB86b-vdW, in our DFT code (108 atoms): 160 s on 8 vCPUs (AMD EPYC).", "relaxations of a reference crystal or molecule in each functional, in our DFT code, 4 runs (1 to 4 atoms): 7 to 47 s each on 8 vCPUs (AMD EPYC).", "a search for single sites' forms with the learned potential PET-MAD-S 1.6, which only proposes structures (108 atoms): 107 s on 4 vCPUs (AMD EPYC).", "r²SCAN relaxations of one site, in our DFT code (108 atoms): 150 s on 8 vCPUs (Intel Xeon).", "r²SCAN single points at the full cutoff, on the fine mesh with a search for lower electronic states, and on the coarse mesh, in our DFT code (108 atoms): 44 s on one H100.", "single points in PBEsol, RPBE, optB86b-vdW, in our DFT code (108 atoms): 14 s on one H100."]}